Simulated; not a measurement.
{"formula": "HfO2", "crystal": "monoclinic HfO2", "space_group": "P2_1/c", "property": "how much a point defect lowers the lattice thermal conductivity", "of": {"defect": "H between the atoms", "charge": -1, "unpaired_electrons": 0, "masses_amu": {"H": 1.0}, "1e20_per_cm3_as_percent_of_the_atoms": 0.11}, "series": ["Defects between the atoms in monoclinic HfO2, at a charge of −1, as scatterers of heat", "H between the atoms in monoclinic HfO2, at each charge, as a scatterer of heat", "H between the atoms in different crystals, at a charge of −1, as a scatterer of heat"], "method": {"programs": "VASP 6.6.1 for the forces, phono3py 4.13 for three-phonon scattering and the Boltzmann equation, FourPhonon 1.3 for four-phonon scattering, and our own scripts for the sum over the three lowest branches, isotope scattering (by Tamura's formula), relaxations, force constants and T-matrix", "steps": ["The defect's spin and starting structure were taken from a separate search of ours in VASP, among several structures. By that search's energies in r²SCAN, set against HSE06's band edges, this is its stable charge for Fermi levels from 3.91 to 5.68 eV above the valence-band top, in a gap of 5.68 eV.", "It was relaxed in r²SCAN in supercells of 72 and 144 sites, and from r²SCAN's structure in HSE06 and in PBEsol in 72, each at that method's own lattice constants, in a uniform background charge. Its distances and stretching constants are given for the large supercell in r²SCAN, and for the small one in the other two.", "In each of those, force constants were calculated for the guest and its first neighbours, and for any far-moved or spin-bearing atoms and their neighbours, by moves of ±0.02 Å, with symmetry used for equivalent atoms. In r²SCAN's small supercell that was done for the nearest 16 atoms, out to about the second neighbours, and every method takes the outer ones' part from there. HSE06 and PBEsol take the change from the small supercell to the large one from r²SCAN. Further out, to about 9 Å, the change in the force constants comes from the defect's strain and the pure crystal's third-order constants.", "Each phonon's rate of scattering is the T-matrix's, which holds to all orders for one defect in an endless crystal (after Mingo and others, 2010). It's averaged over the defect's orientations, multiplied by the concentration, and added to the phonon's other rates. A rate that is given for a frequency is a weighted mean over the phonons within about 12% of it, each scaled to it as the fourth power (or within about 20% and as the square, for the pure crystal's). So near a sharp resonance it can be far from the rate at that very frequency. Mass and bonds interfere, so their separate parts don't add up to the whole. A resonance here is a frequency at which one scattering channel's phase shift rises through an odd multiple of π/2, where that channel scatters as strongly as it can. It may be sharp or very broad, and is counted only if the shift goes on by at least 0.1π before it falls back. The shifts are found with the crystal's spectrum smoothed over about 0.2% of its highest frequency, so a resonance that needs a sharper feature of that spectrum, such as a flat band's edge, isn't counted. In 200 tests on coarser grids of frequencies and wavevectors, 96% gave the same result within 3%. In the others the lowest resonance moved by up to 60%, or was found on only one grid.", "The pure crystal was relaxed in each method, at 0 K and with no thermal expansion. HSE06's was relaxed in r²SCAN with the hybrid's change in the forces and stress added, as found in a supercell of 72 atoms.", "Its harmonic force constants come from moving each atom by ±0.02 Å, in r²SCAN in a supercell of 144 atoms. HSE06's and PBEsol's are those, plus the method's own difference from r²SCAN in 72 atoms. Each supercell has one k-point, away from Γ, and a cutoff of 420 eV. The dipoles' long-range part has VASP's Born charges in PBEsol, and the electronic permittivity in r²SCAN from our DFT code. It's multiplied by 1.03 in HSE06 and 0.92 in PBEsol, as fitted to their distant force constants.", "Its third- and fourth-order constants were fitted to the forces in small, randomly shaken supercells, in r²SCAN and in PBEsol. HSE06 has no fit of its own. It takes r²SCAN's, with the third order multiplied by 1.02, the ratio of the two methods' cubic forces in one shaken supercell.", "The conductivity is the lattice's alone, with three-phonon, four-phonon and natural isotope scattering, and is a mean over directions unless one is named. Relaxation times were summed over a mesh of 2,197 wavevectors, except in the three lowest branches, which our own script summed over 6,000 distinct ones that crowd towards Γ. There the three- and four-phonon rates are interpolated, with the three-phonon ones near Γ calculated on meshes two and four times as fine. For longer waves than were calculated, both are taken to fall as the square of the frequency. What the full solution of the Boltzmann equation adds to the relaxation times' result was taken from a mesh of 125 wavevectors, and the tunnelling between branches was added."], "known_error": "This method missed our pass mark against measurements at 300 K. For 11 impurities that give few free carriers, r²SCAN's added thermal resistivity is typically off by a factor of 1.6, either way, where the mark was 1.5. The worst three are off by 2.5 to 3, and the conductivity itself typically by 22%. Of 21 pairs of their samples that differ clearly, 15 are in the right order. A twelfth impurity gave no result. No oxide or interstitial is in that check. It's much worse for dopants that give free carriers. For five in Si, 3C-SiC and GaN, the measured added resistivity is typically four times r²SCAN's, and can be far more, probably because the carriers' own scattering is left out. So these values aren't those of a crystal with that many free carriers. The change in the force constants is cut off beyond the nearest atoms, in every method alike. Against r²SCAN's own forces for a frozen sound wave, on ten dopants, that put the bonds' part of the scattering off by about 10% in the middle of the acoustic band, and by a typical factor of 1.5 (2.7 at worst) at the lowest frequencies tested, either way. Against published calculations of 12 defects, r²SCAN's added resistivity is within 40% for nine. For three shallow dopants it's about two to four times smaller than theirs, which we haven't explained."}, "results": {"r²SCAN": {"mean_conductivity_at_300_K_without_free_carriers_W_per_m_K": {"pure": 13.1, "1e17 per cm³": 13.1, "1e18 per cm³": 13.1, "1e19 per cm³": 12.9, "1e20 per cm³": 11.5, "1e21 per cm³": 7.22}, "defects_per_cm3_that_lower_it_by": {"a tenth": 8.1e+19, "half": "over 1e21"}, "with_1e20_defects_per_cm3": {"fall_at_300_K_percent": 12, "added_thermal_resistivity_at_300_K_m_K_per_kW": 10, "conductivity_at_300_K_with_part_of_the_scattering_W_per_m_K": {"the change of the bonds alone, as if the guest had no mass": 11.6}, "other_conductivities_W_per_m_K": {"along a, at 300 K": {"pure": 13.1, "with_defects": 11.5}, "along b, at 300 K": {"pure": 14.9, "with_defects": 13.2}, "across a and b, at 300 K": {"pure": 11.2, "with_defects": 9.91}, "at 200 K": {"pure": 21.7, "with_defects": 17.6}, "at 400 K": {"pure": 9.51, "with_defects": 8.72}, "at 600 K": {"pure": 6.32, "with_defects": 5.99}, "with boundaries that limit free paths to 20 nm, at 300 K": {"pure": 5.41, "with_defects": 4.91}, "with boundaries that limit free paths to 100 nm, at 300 K": {"pure": 8.42, "with_defects": 7.38}, "with boundaries that limit free paths to 1000 nm, at 300 K": {"pure": 11.4, "with_defects": 9.91}}, "below_which_half_of_the_heat_is_carried_by_relaxation_times_at_300_K": {"frequency_THz": {"pure": 2.3}, "free_path_nm": {"pure": 41}}, "mean_scattering_rates_of_phonons_at_300_K_per_ns": {"1.5 THz": {"by_the_defects": 2.5, "by_their_bonds_alone": 2.4, "in_the_pure_crystal": 40}, "2 THz": {"by_the_defects": 14, "by_their_bonds_alone": 13, "in_the_pure_crystal": 61}, "3 THz": {"by_the_defects": 38, "by_their_bonds_alone": 38, "in_the_pure_crystal": 120}, "4 THz": {"by_the_defects": 42, "by_their_bonds_alone": 41, "in_the_pure_crystal": 180}, "6 THz": {"by_the_defects": 60, "by_their_bonds_alone": 59, "in_the_pure_crystal": 330}, "8 THz": {"by_the_defects": 89, "by_their_bonds_alone": 88, "in_the_pure_crystal": 670}}}, "lowest_resonance": {"frequency_THz": 3.0}, "the_guest's_neighbours": [{"to": "1 Hf", "distance_Å": 1.96, "stretching_constant_eV_per_Å2": 3.3}, {"to": "1 Hf", "distance_Å": 1.98, "stretching_constant_eV_per_Å2": 2.5}, {"to": "1 O", "distance_Å": 2.13, "stretching_constant_eV_per_Å2": 3.0}, {"to": "1 O", "distance_Å": 2.16, "stretching_constant_eV_per_Å2": 3.0}, {"to": "1 O", "distance_Å": 2.16, "stretching_constant_eV_per_Å2": 3.6}, {"to": "1 O", "distance_Å": 2.23, "stretching_constant_eV_per_Å2": 2.9}, {"to": "1 Hf", "distance_Å": 2.52, "stretching_constant_eV_per_Å2": -1.4}], "principal_stiffnesses_against_moving_that_atom_alone_eV_per_Å2": {"H": [3.2, 7.2, 8.7]}}, "HSE06": {"mean_conductivity_at_300_K_without_free_carriers_W_per_m_K": {"pure": 13.0, "1e17 per cm³": 13.0, "1e18 per cm³": 13.0, "1e19 per cm³": 12.8, "1e20 per cm³": 11.3, "1e21 per cm³": 6.99}, "defects_per_cm3_that_lower_it_by": {"a tenth": 7.1e+19, "half": "over 1e21"}, "with_1e20_defects_per_cm3": {"fall_at_300_K_percent": 13, "added_thermal_resistivity_at_300_K_m_K_per_kW": 12, "conductivity_at_300_K_with_part_of_the_scattering_W_per_m_K": {"the change of the bonds alone, as if the guest had no mass": 11.4}, "other_conductivities_W_per_m_K": {"along a, at 300 K": {"pure": 13.2, "with_defects": 11.4}, "along b, at 300 K": {"pure": 14.6, "with_defects": 12.7}, "across a and b, at 300 K": {"pure": 11.4, "with_defects": 9.91}, "at 200 K": {"pure": 21.7, "with_defects": 17.2}, "at 400 K": {"pure": 9.49, "with_defects": 8.6}, "at 600 K": {"pure": 6.31, "with_defects": 5.95}, "with boundaries that limit free paths to 20 nm, at 300 K": {"pure": 5.4, "with_defects": 4.88}, "with boundaries that limit free paths to 100 nm, at 300 K": {"pure": 8.4, "with_defects": 7.27}, "with boundaries that limit free paths to 1000 nm, at 300 K": {"pure": 11.3, "with_defects": 9.73}}, "below_which_half_of_the_heat_is_carried_by_relaxation_times_at_300_K": {"frequency_THz": {"pure": 2.3}, "free_path_nm": {"pure": 41}}, "mean_scattering_rates_of_phonons_at_300_K_per_ns": {"1.5 THz": {"by_the_defects": 2.9, "by_their_bonds_alone": 2.9, "in_the_pure_crystal": 40}, "2 THz": {"by_the_defects": 22, "by_their_bonds_alone": 21, "in_the_pure_crystal": 61}, "3 THz": {"by_the_defects": 38, "by_their_bonds_alone": 38, "in_the_pure_crystal": 120}, "4 THz": {"by_the_defects": 42, "by_their_bonds_alone": 42, "in_the_pure_crystal": 190}, "6 THz": {"by_the_defects": 59, "by_their_bonds_alone": 58, "in_the_pure_crystal": 330}, "8 THz": {"by_the_defects": 84, "by_their_bonds_alone": 83, "in_the_pure_crystal": 670}}}, "lowest_resonance": {"frequency_THz": 3.0}, "the_guest's_neighbours": [{"to": "1 Hf", "distance_Å": 1.98, "stretching_constant_eV_per_Å2": 2.7}, {"to": "1 Hf", "distance_Å": 2.0, "stretching_constant_eV_per_Å2": 2.4}, {"to": "1 O", "distance_Å": 2.13, "stretching_constant_eV_per_Å2": 2.9}, {"to": "1 O", "distance_Å": 2.14, "stretching_constant_eV_per_Å2": 3.7}, {"to": "1 O", "distance_Å": 2.15, "stretching_constant_eV_per_Å2": 3.1}, {"to": "1 O", "distance_Å": 2.24, "stretching_constant_eV_per_Å2": 2.9}, {"to": "1 Hf", "distance_Å": 2.45, "stretching_constant_eV_per_Å2": -1.5}], "principal_stiffnesses_against_moving_that_atom_alone_eV_per_Å2": {"H": [3.2, 7.3, 8.5]}}, "PBEsol": {"mean_conductivity_at_300_K_without_free_carriers_W_per_m_K": {"pure": 13.2, "1e17 per cm³": 13.2, "1e18 per cm³": 13.2, "1e19 per cm³": 13.0, "1e20 per cm³": 11.6, "1e21 per cm³": 7.16}, "defects_per_cm3_that_lower_it_by": {"a tenth": 7.5e+19, "half": "over 1e21"}, "with_1e20_defects_per_cm3": {"fall_at_300_K_percent": 13, "added_thermal_resistivity_at_300_K_m_K_per_kW": 11, "conductivity_at_300_K_with_part_of_the_scattering_W_per_m_K": {"the change of the bonds alone, as if the guest had no mass": 11.6}, "other_conductivities_W_per_m_K": {"along a, at 300 K": {"pure": 13.0, "with_defects": 11.3}, "along b, at 300 K": {"pure": 15.4, "with_defects": 13.5}, "across a and b, at 300 K": {"pure": 11.3, "with_defects": 9.88}, "at 200 K": {"pure": 22.2, "with_defects": 17.8}, "at 400 K": {"pure": 9.56, "with_defects": 8.7}, "at 600 K": {"pure": 6.33, "with_defects": 5.98}, "with boundaries that limit free paths to 20 nm, at 300 K": {"pure": 5.37, "with_defects": 4.86}, "with boundaries that limit free paths to 100 nm, at 300 K": {"pure": 8.44, "with_defects": 7.34}, "with boundaries that limit free paths to 1000 nm, at 300 K": {"pure": 11.4, "with_defects": 9.87}}, "below_which_half_of_the_heat_is_carried_by_relaxation_times_at_300_K": {"frequency_THz": {"pure": 2.3}, "free_path_nm": {"pure": 42}}, "mean_scattering_rates_of_phonons_at_300_K_per_ns": {"1.5 THz": {"by_the_defects": 2.7, "by_their_bonds_alone": 2.6, "in_the_pure_crystal": 40}, "2 THz": {"by_the_defects": 18, "by_their_bonds_alone": 17, "in_the_pure_crystal": 60}, "3 THz": {"by_the_defects": 37, "by_their_bonds_alone": 37, "in_the_pure_crystal": 120}, "4 THz": {"by_the_defects": 41, "by_their_bonds_alone": 40, "in_the_pure_crystal": 180}, "6 THz": {"by_the_defects": 61, "by_their_bonds_alone": 61, "in_the_pure_crystal": 320}, "8 THz": {"by_the_defects": 89, "by_their_bonds_alone": 88, "in_the_pure_crystal": 670}}}, "lowest_resonance": {"frequency_THz": 7.7}, "the_guest's_neighbours": [{"to": "1 Hf", "distance_Å": 1.99, "stretching_constant_eV_per_Å2": 2.9}, {"to": "1 Hf", "distance_Å": 2.03, "stretching_constant_eV_per_Å2": 2.0}, {"to": "1 O", "distance_Å": 2.11, "stretching_constant_eV_per_Å2": 2.5}, {"to": "1 O", "distance_Å": 2.13, "stretching_constant_eV_per_Å2": 3.5}, {"to": "1 O", "distance_Å": 2.13, "stretching_constant_eV_per_Å2": 2.9}, {"to": "1 O", "distance_Å": 2.28, "stretching_constant_eV_per_Å2": 2.4}, {"to": "1 Hf", "distance_Å": 2.37, "stretching_constant_eV_per_Å2": -1.3}], "principal_stiffnesses_against_moving_that_atom_alone_eV_per_Å2": {"H": [2.8, 6.8, 8.0]}}}, "agreement": "At 300 K, 1e20 of these defects per cm³ lower the mean conductivity by 12% in r²SCAN, 13% in HSE06 and 13% in PBEsol. So the methods agree closely on the added resistivity, whose largest value is 1.13 times the smallest. The lowest resonance is at 3.0 THz in r²SCAN, 3.0 THz in HSE06 and 7.7 THz in PBEsol.", "structure": {"host": {"cell_in_Å": {"r²SCAN": {"a": 5.09, "b": 5.158, "c": 5.266, "β": 99.473}, "HSE06": {"a": 5.091, "b": 5.147, "c": 5.263, "β": 99.523}, "PBEsol": {"a": 5.075, "b": 5.156, "c": 5.243, "β": 99.625}}, "sites_in_r²SCAN": [["Hf", "4e", 0.2237, 0.0417, 0.2922], ["O", "4e", 0.0523, 0.7422, 0.5209], ["O", "4e", 0.4295, 0.1655, 0.6568]], "starting_structure": "a measured one from the Crystallography Open Database"}, "the_guest's_place_in_r²SCAN_as_fractions_of_the_cell": [0.261, 0.439, 0.407], "nearby_atoms_in_r²SCAN_in_Å_from_the_guest_with_x_along_a_and_y_in_the_plane_of_a_and_b": [["H", 0.0, 0.0, 0.0], ["Hf", -0.51, 0.1, 1.89], ["Hf", -0.06, -1.91, -0.51], ["O", 1.3, -0.74, -1.51], ["O", -1.25, 1.65, 0.61], ["O", -1.87, -1.0, 0.42], ["O", 0.57, -1.59, 1.46], ["Hf", -2.26, 0.52, -0.99], ["O", 1.63, 2.02, -0.35], ["O", -0.7, 1.64, -2.0], ["O", -1.19, -0.97, -2.2], ["O", 1.22, 1.14, 2.23], ["Hf", 2.81, 0.52, -1.07], ["Hf", -0.09, 3.1, -0.59], ["Hf", 0.37, 0.08, -3.21]]}, "notes": {"on all the methods": ["These values are for this defect alone, spread at random, with no clusters or precipitates. The higher concentrations may be far more than the crystal can dissolve.", "A charged defect comes with free carriers or with other defects that balance its charge, and their own scattering is left out, as is any heat that carriers conduct. For a shallow dopant, the free carriers can scatter more than the dopant does.", "The charge's pull on the ions is included only within the supercell. In 16 tests in r²SCAN, carrying it on to 11 Å by Coulomb's law typically raised the added resistivity by about 10% (from −4 to +21%), so it's probably a little low here, unless other charges screen that pull. The rates at the lowest frequencies typically rose by half, and at most nearly threefold, while some others fell. In 56 more tests it moved the lowest resonance by over 10% in about a tenth, and at most by a factor of two.", "Spin–orbit coupling is left out.", "In r²SCAN, the added resistivity at 1e20 per cm³ changes by 0.74% without the finest mesh of wavevectors, by relaxation times, and by 0.36% if the second neighbours' own force constants come from the strain alone.", "One of the pure crystal's shear moduli can be found from its long waves in two ways, which elasticity requires to agree. As speeds of sound, they differ by 9% in r²SCAN, probably from errors in the supercell's most distant force constants. ", "The fit of r²SCAN's third-order constants leaves 9.4% of the cubic forces unexplained, against 3 to 6% in most of our crystals, so the pure crystal's scattering is less sure.", "The pure crystal's own force constants and scattering rates were calculated once beforehand, in 731 core-hours, which the runs below leave out.", "VASP prints its BRMIX warning once in a charged cell's first, rough run, since that starts from neutral atoms' density. That one is harmless."]}, "run_times": ["r²SCAN relaxation in VASP (73 atoms): 1,237 s on 16 vCPUs (AMD EPYC).", "r²SCAN force constants in VASP, 4 runs (73 atoms): 496 to 2,243 s each on 16 vCPUs (AMD EPYC).", "the change in the force constants, and the supercell's stability, 4 runs: 2 s each on 4 vCPUs (AMD EPYC).", "r²SCAN relaxation in VASP (145 atoms): 892 s on 32 vCPUs (Intel Xeon).", "r²SCAN force constants in VASP, 7 runs (145 atoms): 1,759 to 5,931 s each on 32 vCPUs (AMD EPYC, Intel Xeon).", "the T-matrix, and the Boltzmann equation in phono3py, 3 runs: 170 to 191 s each on 16 vCPUs (AMD EPYC, Intel Xeon).", "the scattering's phase shifts, for any resonances, 3 runs: 75 to 114 s each on 16 vCPUs (AMD EPYC).", "HSE06 relaxation in VASP (73 atoms): 1,361 s on 16 vCPUs (AMD EPYC).", "HSE06 force constants in VASP, 13 runs (73 atoms): 1,707 to 2,621 s each on 16 vCPUs (AMD EPYC, Intel Xeon).", "PBEsol relaxation in VASP (73 atoms): 197 s on 16 vCPUs (AMD EPYC).", "PBEsol force constants in VASP (73 atoms): 2,666 s on 16 vCPUs (AMD EPYC)."]}